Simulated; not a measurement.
{"formula": "ThTiPt4Al2", "space_group": "R-3m", "property": "Bader charges", "method": {"name": "r²SCAN, with Bader's analysis of the density", "program": "our DFT code", "known_error": "In our tests on over 100 crystals, our DFT code's and VASP's mean charges of an element differed by 0.01 e in the median, and by about 0.3 e at most, in perchlorates, where our DFT code's match a calculation with all the electrons."}, "notes": ["Sites are numbered by element in the order of the structure's list, and are given only where an element's atoms differ by 0.05 e or more.", "A Bader charge is not an oxidation state: in a salt it's usually smaller, and in an alloy it also counts how the atoms share the space.", "Our own script averages the atoms' charges, and gives any maximum of the density on a bond between two like atoms of a non-metal or metalloid to those atoms.", "Electrons between the atoms, as in an electride, count as an atom's unless the density has a maximum there.", "The values leave out spin–orbit coupling."], "values": {"mean_charges_e": {"Th": 2.02, "Ti": 1.62, "Pt": -1.89, "Al": 1.96}, "charges_of_unlike_sites_e": {"Pt1": -1.62, "Pt2": -2.17}, "mean_basin_volumes_Å3": {"Th": 21.2, "Ti": 8.4, "Pt": 24.7, "Al": 6.4}}, "structure": {"cell": {"a": 4.331, "c": 26.132}, "sites": [["Th", "3a", 0, 0, 0], ["Ti", "3b", 0, 0, 0.5], ["Pt", "6c", 0, 0, 0.1352], ["Pt", "6c", 0, 0, 0.4007], ["Al", "6c", 0, 0, 0.2382]], "relaxed_in": "r²SCAN", "starting_structure": "a calculated one from the Alexandria database"}, "ground_state": {"method": "r²SCAN", "program": "our DFT code", "energy_above_hull_meV_per_atom": 0, "magnetic_order": "none"}, "run_times": {"this_property": ["Our DFT code, r²SCAN single point with Bader charges (8 atoms, 722 k-points): 37 s on 4 vCPUs (Intel Xeon)."]}}